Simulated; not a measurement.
{"formula": "K3Dy2HoS6", "space_group": "C2/m", "property": "Bader charges", "method": {"name": "r²SCAN+rVV10, with Bader's analysis of the density", "program": "our DFT code", "known_error": "In our tests on ten compounds of lanthanides with 4f in the core, our DFT code's charge on the lanthanide was 0.03 to 0.08 e higher than VASP's, and no other element's differed by more."}, "notes": ["A Bader charge is not an oxidation state: in a salt it's usually smaller, and in an alloy it also counts how the atoms share the space.", "Our own script averages the atoms' charges, and gives any maximum of the density on a bond between two like atoms of a non-metal or metalloid to those atoms.", "The remaining notes are on the crystal's structure and ground state.", "Dy and Ho are calculated as trivalent, with their 4f electrons held in the core, so those moments and levels are left out. Their PAW files are pslibrary's, regenerated with an added f projector that was set by agreement with VASP.", "The gap in r²SCAN+rVV10 is usually too narrow, but the 4f levels that are left out, above all Pr's and Tb's, can really lie inside a wide gap, and make the real one narrower still."], "values": {"mean_charges_e": {"K": 0.8, "Dy": 1.97, "Ho": 1.97, "S": -1.39}, "mean_basin_volumes_Å3": {"K": 20.5, "Dy": 15.7, "Ho": 15.3, "S": 32.5}}, "structure": {"cell": {"a": 6.944, "b": 12.029, "c": 7.625, "beta": 107.68}, "sites": [["K", "2a", 0, 0, 0], ["K", "4g", 0, 0.3331, 0], ["Dy", "4h", 0, 0.1666, 0.5], ["Ho", "2d", 0, 0.5, 0.5], ["S", "4i", 0.2358, 0, 0.7039], ["S", "8j", 0.234, 0.3339, 0.7038]], "relaxed_in": "r²SCAN+rVV10", "starting_structure": "a calculated one from the Alexandria database"}, "ground_state": {"method": "r²SCAN+rVV10", "program": "our DFT code", "energy_above_hull_meV_per_atom": 0, "magnetic_order_without_4f_moments": "none"}, "run_times": {"this_property": ["Our DFT code, r²SCAN+rVV10 single point with Bader charges (12 atoms, 135 k-points): 16 s on 16 vCPUs (Intel Xeon)."]}}